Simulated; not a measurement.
{"step": "Si(CH3)3* → Si(CH3)2* + CH3*", "face": "Ru(0001)", "about": "Part of a network of reactions for the thermal atomic layer deposition of Ru on itself. The slab was cut from the crystal at rev-vdW-DF2's lattice (a = 2.711, c = 4.276 Å), and is 6.4 Å thick, with its lowest 50% of atoms held. In rev-vdW-DF2's tests of this slab with Cl, CO and an adatom, a finer k-mesh than the energies' moved an energy of adsorption by up to 0.01 eV (0.5%), a wider cell (where the site was the same) by 0.01 eV (0.6%), and more held layers by 0.07 eV (3.3%), where the percentages are of those energies' mean size.", "method": "Plane-wave PAW DFT in our DFT code. rev-vdW-DF2 made the structures and vibrations, from starts that learned potentials proposed, and r²SCAN+rVV10, optB88-vdW and RPBE are single points on those structures. optB88-vdW is close kin to rev-vdW-DF2, so their agreement shows little, and RPBE has no dispersion, so it binds large fragments too weakly. A star marks what is adsorbed. Each fragment is alone in its cell on a clean face, where a film that grows is crowded and rough. Energies are electronic, with no zero-point energy unless they say so. The slab is Ru64, with its lowest 32 atoms held, in a cell of 1.02 nm² by 25 Å, with a dipole correction. Its k-mesh is 2×2 shifted for structures and 3×3 shifted for energies, which are extrapolated from a Gaussian smearing of 0.2 eV. Each energy had a search for lower electronic states. rev-vdW-DF2's also tested for a magnet, and the other methods have spin only where it found one. Wavenumbers are with the slab held still, so by the reduced mass the stretch of a bond to one of its atoms is too low, by up to about half where that atom is much the lighter. Reactants and products are each at their lowest found, and apart, from runs that aren't among those timed here. Atoms count as bonded within 1.22 times the sum of their covalent radii plus 0.1 Å, and hollows of different stacking aren't told apart.", "search": "The learned potential PET-MAD began 18 scans and 40 guesses with the bonds half made, and refined the lowest, which it also tried at 24 other places. Another learned potential climbed from 32 copies of the lowest tops. DFT tried 2 of the lowest paths, and a lower one may exist. Moves between sites and conformers are taken to be faster than the step. One calculator jumped between all these structures, which is the likely cause of any warning on its trajectory's energy.", "known_errors": ["Against 15 barriers of small molecules on Ru, Rh, Ir and NiAl, derived from measurements (three are those of functionals that match molecular beams, one of them RPBE), the mean absolute error was 0.41 eV (46% of the mean size) in rev-vdW-DF2, 0.50 (55%) in r²SCAN+rVV10, 0.35 (39%) in optB88-vdW and 0.16 (18%) in RPBE. On average rev-vdW-DF2 put the 7 from the gas 0.56 eV (77%) too low, the 5 splittings on the surface 0.29 eV (31%) too low and the 3 recombinations 0.28 eV (22%) too high. In rev-vdW-DF2, 29 differences between them of over 0.2 eV (0.87 on average) were 58% off, and 86% had the right sign. So rev-vdW-DF2 missed our pass mark (0.2 eV and 25%, with differences under 50% off and 85% right in sign). RPBE met it. Trends between faces are barely tested. No measured case had a halogen, a precursor or a large ligand, or was on Mo or a silicide.", "A random 162 steps were searched again on PET-MAD alone, about three times as hard and from another seed. In rev-vdW-DF2 its top was over 0.1 eV lower (about 14% of a typical barrier) in 24, and that much higher in 11. Only 10 of the lower ones were converged saddles that lead to the products, and those were at most 0.5 eV lower.", "As a test of the program alone, VASP made r²SCAN+rVV10 single points on the same structures for 1099 steps of smaller fragments without spin. Its barriers differed from our DFT code's by a mean 0.004 eV (0.6% of their mean size), and by at most 0.03."], "outcome": "The top is a saddle that was converged on DFT's forces, with a negative curvature along its mode. DFT relaxations from its two sides gave the structures before and after it. Those could stop at 0.05 eV/Å, so either may be a shelf and no true minimum.", "top_above_the_reactants_eV": {"rev-vdW-DF2": 0.17, "r²SCAN+rVV10": 0.16, "optB88-vdW": 0.19, "RPBE": 0.22, "range": "0.06 eV, 32% of their mean size (0.03 eV without RPBE)"}, "reaction_energy_eV": {"rev-vdW-DF2": -0.53, "r²SCAN+rVV10": -0.56, "optB88-vdW": -0.43, "RPBE": -0.43, "range": "0.13 eV, 27% of their mean size (0.13 eV without RPBE)", "signs": "agree"}, "rates": {"about": "By transition-state theory, at kT/h over the highest in free energy of the top and the two sides, with no tunnelling, diffusion or count of equivalent paths. Where two fragments meet, a constant is per site, and is to be multiplied by both coverages. The adsorbate's atoms vibrate harmonically on a rigid slab, with imaginary modes and those under 50 cm⁻¹ raised to that, which understates the entropy of what is loosely bound.", "°C": [200, 300, 400], "forward": {"rev-vdW-DF2_zero_point_change_to_the_top_eV": -0.02, "rev-vdW-DF2_prefactor_over_the_top_at_300_°C_per_s": "3.3e+12", "log10_rate_constant_per_s": {"rev-vdW-DF2": [10.9, 11.2, 11.4], "r²SCAN+rVV10": [10.9, 11.2, 11.4], "optB88-vdW": [10.6, 11.0, 11.2], "RPBE": [10.3, 10.7, 11.0], "range": [0.6, 0.5, 0.4], "range_without_RPBE": [0.3, 0.2, 0.2]}}, "backward": {"rev-vdW-DF2_zero_point_change_to_the_top_eV": 0.05, "rev-vdW-DF2_prefactor_over_the_top_at_300_°C_per_s": "3.3e+12", "log10_rate_constant_per_s": {"rev-vdW-DF2": [4.5, 5.9, 6.9], "r²SCAN+rVV10": [4.2, 5.7, 6.7], "optB88-vdW": [5.4, 6.6, 7.5], "RPBE": [5.0, 6.4, 7.3], "range": [1.2, 0.9, 0.8], "range_without_RPBE": [1.2, 0.9, 0.8]}}}, "in_rev-vdW-DF2": {"apart": {"Si(CH3)3*": "C to 1 Ru (×2); Si to 3 Ru", "CH3*": "C to 3 Ru", "Si(CH3)2*": "Si to 3 Ru"}, "along_the_path": {"before": {"eV_against_the_top_on_the_structures_mesh": -0.17, "parting_Si5–C6_Å": 1.94, "bonded": "C to 1 Ru (×2); Si to 3 Ru"}, "top": {"eV_against_the_top_on_the_structures_mesh": 0.0, "parting_Si5–C6_Å": 2.21, "bonded": "Si to 3 Ru; C to 1 Ru"}, "after": {"eV_against_the_top_on_the_structures_mesh": -0.37, "parting_Si5–C6_Å": 2.95, "bonded": "Si to 3 Ru; C to 2 Ru; H to 1 Ru"}}, "at_the_top": {"bonds_to_the_slab_Å": {"Si5–Ru(s)": [2.42, 2.44, 2.68], "C6–Ru(s)": [2.3]}, "own_bonds_Å": {"C1–Si5": 1.93, "Si5–C6": 2.21, "Si5–C10": 1.89}, "bader_charge_e": 0.18, "bader_charges_e": {"C1": -0.72, "Si5": 1.86, "C6": -0.46, "C10": -0.68}, "work_function_eV": {"clean": 5.3, "with_it": 4.45}, "d_band_centre_of_the_bonded_atoms_when_clean_eV": -1.46, "largest_move_of_a_slab_atom_Å": 0.14, "wavenumbers_cm-1": "136i 63 103 132 151 167 202 207 226 251 278 327 369 576 591 656 691 699 733 769 815 1187 1221 1276 1297 1351 1369 1391 1397 1406 2569 2778 2922 2927 2939 3011 3013 3021 3024", "structure_Å": "C1 0.00 0.00 2.62; H2 -0.34 -0.89 3.18; H3 0.81 -0.41 1.95; H4 0.55 0.68 3.29; Si5 -1.59 0.87 1.98; C6 -1.14 3.00 2.34; H7 -0.45 3.84 2.09; H8 -0.60 2.53 3.19; H9 -2.08 3.43 2.72; C10 -2.77 0.79 3.46; H11 -3.65 1.42 3.28; H12 -3.11 -0.25 3.57; H13 -2.27 1.12 4.39; Ru(s) -2.71 -0.01 0.02; Ru(s) -1.30 2.43 0.12; Ru(s) 0.07 0.01 0.06"}}, "run_times": ["a search for a fragment's poses with the learned potential PET-MAD (77 atoms): 475 s on 16 vCPUs (Intel Xeon).", "a search for a step's saddles with the learned potential PET-MAD (77 atoms): 657 s on 16 vCPUs (Intel Xeon).", "rev-vdW-DF2 search for a saddle and its ends in our DFT code, with the learned potential PET-MAD choosing the steps (77 atoms): 459 s on 16 vCPUs (AMD EPYC).", "rev-vdW-DF2 relaxation of a slab in our DFT code (64 atoms): 29 s on 16 vCPUs (AMD EPYC).", "rev-vdW-DF2 single point on a slab in our DFT code, with a search for lower electronic states, 3 runs (64 to 77 atoms): 18 to 319 s each on 16 vCPUs (AMD EPYC).", "r²SCAN+rVV10 single point on a slab in our DFT code, with a search for lower electronic states, 2 runs (64 to 77 atoms): 115 to 381 s each on 16 vCPUs (AMD EPYC, Intel Xeon).", "optB88-vdW single point on a slab in our DFT code, with a search for lower electronic states, 2 runs (64 to 77 atoms): 35 to 89 s each on 16 vCPUs (AMD EPYC).", "RPBE single point on a slab in our DFT code, with a search for lower electronic states, 2 runs (64 to 77 atoms): 31 to 40 s each on 16 vCPUs (AMD EPYC).", "searches for saddles and their ends with a learned potential, and not DFT (77 atoms): 17 s on one shared H100.", "rev-vdW-DF2 force constants of an adsorbate by finite differences in our DFT code, 3 runs (77 atoms): 358 to 816 s each on 16 vCPUs (AMD EPYC, Intel Xeon)."]}